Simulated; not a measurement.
{"material": "amorphous Dy₀.₆Al₀.₄O₁.₅ on 4H-SiC", "family": "amorphous insulators on GaN and silicon carbide", "design": {"channel": "4H-SiC", "host": "Dy", "guest": "Al", "share": 0.4, "nitrogen": 0}, "what": "one cell of amorphous Dy₀.₆Al₀.₄O₁.₅", "formula": "Al17Dy25O63", "method": "Quenched from the melt with the learned potential PET-MAD, which also gave the vibrations, and relaxed with its cell in r²SCAN (our DFT code). The gap with vibrations is from one snapshot, so its difference from the gap at rest is noisy. A gap is at Γ. It passes over one filled level for every 20 anions, and up to as many empty ones that are spread over fewer than ten atoms. The optical permittivity is from r²SCAN in VASP.", "check_against_measurements": {"summary": "Barriers for holes were compared with 18 photoemission values from three groups, mostly of simple oxides on GaN. A change of insulator within one group's values was 0.63 eV off, against 1.03 eV for predicting no change, but among the metal oxides alone it was hardly better than predicting no change. Barriers for electrons failed the same check (1.6 eV off, no better than no change), and oxynitrides, the interface's own dipole and the other properties are unchecked.", "properties": {"barrier for holes": {"bar": "missed, with an error in a change of 0.63 eV, where 0.5 was allowed and predicting no change gives 1.03", "least_change_taken_as_resolved": "0.65 eV"}}, "failed": {"barrier for electrons": "an error in a change of 1.63 eV, against a bar of 0.50 and 1.60 for predicting no change"}}, "known_limit": "Against 12 measured cases on GaN and SiC, ten of this method's conduction edges were within about 0.8 eV, as often high as low. MgO's was about 3 eV too low, and that of an oxide of Al and Ti 1.5 eV too high. So a change in the barrier for electrons between insulators was no better than predicting none. Where our DFT code holds a lanthanide's 4f shell in the core, it uses pslibrary's PAW files with an added f projector. That projector was set by agreement with VASP, so a repeat in VASP isn't wholly independent.", "caveats": ["The learned potential treated Dy as Y. DFT has Dy with its 4f shell in the core, so the edges leave out any 4f levels.", "By our own rule, a cell is partly crystallised if its cations' strongest Bragg peak is over half a perfect crystal's. Glassy ones have 0.15 to 0.4 of it, and some lie between.", "The hybrid's gaps of these glasses can miss those of real films by about 2 eV either way. Silica's is 9.9 eV against a measured 8.9 (Afanas'ev and Stesmans, 2000), and MgO's barriers on GaN are 2.3 eV for holes and 0.1 for electrons, against a measured 1.2 and 2.8 (Supardan and colleagues, 2019)."], "quench_ps": 13.8, "partly_crystallised": false, "density_g_cm3": 6.225, "optical_permittivity_zz": 3.273, "gap_ev": {"r2scan": 4.163, "hse06": 5.151, "dielectric_dependent_pbe0": 6.391, "dielectric_dependent_pbe0_with_vibrations": 6.319}, "cations": {"Al": {"anions_around": 4.294, "median_bond_angstrom": 1.781}, "Dy": {"anions_around": 6.84, "median_bond_angstrom": 2.313}}, "largest_force_left_ev_angstrom": 0.027, "structure_from_learned_potential": {"lattice_angstrom": [[11.425, 0.0, 0.0], [0.0, 11.425, 0.0], [0.0, 0.0, 11.425]], "sites_fractional": [["O", 0.1446, 0.1413, 0.115], ["Al", 0.8475, 0.0156, 0.2272], ["Dy", 0.1839, 0.7339, 0.887], ["Dy", 0.7311, 0.8944, 0.7], ["Al", 0.7509, 0.0664, 0.4799], ["O", 0.5419, 0.5588, 0.8506], ["O", 0.3427, 0.7083, 0.7413], ["Al", 0.8346, 0.377, 0.7851], ["O", 0.981, 0.9798, 0.1483], ["O", 0.9385, 0.2928, 0.7021], ["Dy", 0.0171, 0.1734, 0.5371], ["O", 0.0339, 0.427, 0.9432], ["O", 0.8636, 0.1895, 0.1706], ["Al", 0.6956, 0.9957, 0.0002], ["O", 0.8632, 0.5274, 0.7706], ["O", 0.3274, 0.0618, 0.7822], ["O", 0.7366, 0.5095, 0.0172], ["O", 0.2004, 0.9047, 0.1202], ["O", 0.3397, 0.8496, 0.9148], ["Dy", 0.3184, 0.8972, 0.6837], ["O", 0.8766, 0.0406, 0.3838], ["O", 0.835, 0.2864, 0.9126], ["Al", 0.481, 0.4346, 0.4874], ["O", 0.6983, 0.7307, 0.7987], ["O", 0.1739, 0.6372, 0.0635], ["O", 0.2746, 0.423, 0.7936], ["O", 0.537, 0.6898, 0.0529], ["Dy", 0.5096, 0.1131, 0.1673], ["O", 0.3342, 0.9129, 0.4865], ["O", 0.2161, 0.4202, 0.3703], ["O", 0.9779, 0.0629, 0.9242], ["Dy", 0.0373, 0.4841, 0.3391], ["Dy", 0.2077, 0.0409, 0.9346], ["Dy", 0.9142, 0.8362, 0.4172], ["O", 0.5121, 0.4725, 0.343], ["O", 0.7148, 0.1343, 0.6208], ["O", 0.1317, 0.0174, 0.5656], ["O", 0.5649, 0.9112, 0.9951], ["Dy", 0.5137, 0.765, 0.8653], ["O", 0.6981, 0.3693, 0.7149], ["Al", 0.1955, 0.9648, 0.4346], ["Dy", 0.0898, 0.4209, 0.7669], ["O", 0.156, 0.2185, 0.866], ["O", 0.0454, 0.804, 0.5568], ["O", 0.9975, 0.666, 0.3354], ["O", 0.7866, 0.2449, 0.4191], ["Dy", 0.6607, 0.8083, 0.1778], ["Al", 0.6189, 0.253, 0.6505], ["O", 0.5838, 0.7636, 0.3553], ["Dy", 0.0224, 0.248, 0.0138], ["Dy", 0.8598, 0.1303, 0.7875], ["Al", 0.2068, 0.4067, 0.5194], ["O", 0.4819, 0.9396, 0.2411], ["O", 0.7277, 0.631, 0.2255], ["Dy", 0.8797, 0.6975, 0.8933], ["Dy", 0.6898, 0.5694, 0.6959], ["O", 0.7943, 0.6414, 0.5404], ["Al", 0.6384, 0.2411, 0.389], ["O", 0.7067, 0.0126, 0.1585], ["O", 0.6191, 0.2803, 0.2425], ["Dy", 0.3839, 0.8678, 0.0947], ["Dy", 0.5205, 0.9206, 0.428], ["O", 0.7116, 0.0267, 0.8447], ["O", 0.9227, 0.0238, 0.6455], ["O", 0.2035, 0.0854, 0.333], ["Dy", 0.0549, 0.7636, 0.1748], ["Al", 0.8785, 0.2753, 0.2979], ["O", 0.6181, 0.1518, 0.0067], ["O", 0.565, 0.3061, 0.5088], ["Al", 0.5825, 0.5488, 0.005], ["O", 0.0964, 0.8964, 0.3303], ["O", 0.5356, 0.4244, 0.0807], ["Dy", 0.9785, 0.644, 0.6232], ["Al", 0.0776, 0.5166, 0.0581], ["Dy", 0.7155, 0.3035, 0.065], ["Al", 0.0327, 0.9115, 0.669], ["Al", 0.4972, 0.3807, 0.2202], ["Al", 0.9455, 0.9367, 0.0023], ["O", 0.1685, 0.2777, 0.595], ["O", 0.0958, 0.4029, 0.1621], ["O", 0.0227, 0.8079, 0.9775], ["Dy", 0.5041, 0.0638, 0.8593], ["Al", 0.1284, 0.0113, 0.21], ["O", 0.145, 0.8991, 0.7782], ["O", 0.8039, 0.8765, 0.9967], ["Dy", 0.3989, 0.5356, 0.7222], ["O", 0.3941, 0.2692, 0.2249], ["O", 0.0715, 0.6189, 0.7902], ["O", 0.722, 0.9142, 0.5105], ["O", 0.0866, 0.4971, 0.5571], ["Al", 0.8193, 0.5427, 0.1467], ["O", 0.3835, 0.0612, 0.0298], ["O", 0.3527, 0.4199, 0.5664], ["O", 0.8364, 0.851, 0.2491], ["O", 0.5208, 0.9069, 0.7237], ["Dy", 0.2081, 0.2646, 0.2558], ["O", 0.5461, 0.5489, 0.5687], ["O", 0.9115, 0.8118, 0.7407], ["Dy", 0.6613, 0.6084, 0.3987], ["Dy", 0.301, 0.2419, 0.7311], ["O", 0.9474, 0.6041, 0.0891], ["O", 0.6126, 0.0908, 0.3985], ["O", 0.0151, 0.2815, 0.3697], ["O", 0.498, 0.2232, 0.7384], ["O", 0.8524, 0.4203, 0.2384]]}, "structure_after_r2scan": {"lattice_angstrom": [[11.521, 0.225, -0.031], [0.225, 11.468, -0.091], [-0.031, -0.091, 11.167]], "sites_fractional": [["O", 0.1424, 0.1358, 0.1122], ["Al", 0.8495, 0.0185, 0.2224], ["Dy", 0.1868, 0.7312, 0.8911], ["Dy", 0.7282, 0.886, 0.7], ["Al", 0.754, 0.071, 0.4809], ["O", 0.5429, 0.5632, 0.8537], ["O", 0.3404, 0.7043, 0.7429], ["Al", 0.8405, 0.3756, 0.7891], ["O", 0.9828, 0.981, 0.144], ["O", 0.9425, 0.2879, 0.7014], ["Dy", 0.0247, 0.1749, 0.5403], ["O", 0.0234, 0.4261, 0.9366], ["O", 0.8585, 0.1883, 0.1696], ["Al", 0.6974, 0.9936, 0.9967], ["O", 0.8683, 0.5232, 0.7658], ["O", 0.3288, 0.0596, 0.779], ["O", 0.732, 0.5034, 0.0188], ["O", 0.2029, 0.9001, 0.1173], ["O", 0.3417, 0.8522, 0.9128], ["Dy", 0.3146, 0.8933, 0.6823], ["O", 0.8769, 0.0434, 0.3808], ["O", 0.8368, 0.2824, 0.9149], ["Al", 0.4786, 0.4415, 0.4874], ["O", 0.7027, 0.7275, 0.8044], ["O", 0.1668, 0.6283, 0.0629], ["O", 0.2687, 0.4282, 0.7977], ["O", 0.5339, 0.6952, 0.0591], ["Dy", 0.516, 0.1126, 0.1705], ["O", 0.3381, 0.9101, 0.4832], ["O", 0.2121, 0.417, 0.3648], ["O", 0.9786, 0.0619, 0.9149], ["Dy", 0.033, 0.4809, 0.337], ["Dy", 0.2112, 0.0369, 0.9348], ["Dy", 0.9143, 0.8471, 0.4207], ["O", 0.5068, 0.4782, 0.3408], ["O", 0.7123, 0.1384, 0.623], ["O", 0.1394, 0.0142, 0.5724], ["O", 0.5699, 0.9104, 0.9924], ["Dy", 0.515, 0.7648, 0.8641], ["O", 0.7004, 0.3672, 0.7239], ["Al", 0.1979, 0.9621, 0.4349], ["Dy", 0.0861, 0.4273, 0.7592], ["O", 0.16, 0.2175, 0.8695], ["O", 0.0516, 0.8035, 0.5571], ["O", 0.9955, 0.666, 0.3451], ["O", 0.7848, 0.2473, 0.422], ["Dy", 0.6634, 0.8126, 0.1834], ["Al", 0.6159, 0.2581, 0.6568], ["O", 0.5914, 0.769, 0.3648], ["Dy", 0.0207, 0.2467, 0.0072], ["Dy", 0.8515, 0.129, 0.7808], ["Al", 0.2081, 0.4072, 0.5169], ["O", 0.4926, 0.9401, 0.2447], ["O", 0.7272, 0.6337, 0.2258], ["Dy", 0.8872, 0.6977, 0.8903], ["Dy", 0.6905, 0.566, 0.7008], ["O", 0.7869, 0.6413, 0.5457], ["Al", 0.6379, 0.2451, 0.3911], ["O", 0.7079, 0.0118, 0.1586], ["O", 0.6162, 0.2827, 0.242], ["Dy", 0.3889, 0.8708, 0.0984], ["Dy", 0.5245, 0.9271, 0.437], ["O", 0.7083, 0.0248, 0.8383], ["O", 0.926, 0.0259, 0.6358], ["O", 0.2011, 0.0828, 0.3343], ["Dy", 0.0473, 0.7626, 0.1788], ["Al", 0.877, 0.2742, 0.3001], ["O", 0.617, 0.1504, 0.0055], ["O", 0.5628, 0.3117, 0.5126], ["Al", 0.5804, 0.5517, 0.0111], ["O", 0.0968, 0.8965, 0.3307], ["O", 0.53, 0.4271, 0.0781], ["Dy", 0.9754, 0.648, 0.6135], ["Al", 0.0726, 0.5121, 0.0545], ["Dy", 0.7115, 0.302, 0.0639], ["Al", 0.034, 0.9117, 0.671], ["Al", 0.491, 0.3816, 0.2181], ["Al", 0.9496, 0.9378, 0.9943], ["O", 0.1743, 0.28, 0.5946], ["O", 0.0912, 0.3954, 0.1562], ["O", 0.0244, 0.8043, 0.9772], ["Dy", 0.5033, 0.0616, 0.8579], ["Al", 0.1275, 0.0084, 0.2081], ["O", 0.1445, 0.8977, 0.7841], ["O", 0.8107, 0.8802, 0.9888], ["Dy", 0.3988, 0.5313, 0.7293], ["O", 0.3937, 0.2692, 0.2241], ["O", 0.0665, 0.6247, 0.7889], ["O", 0.73, 0.919, 0.508], ["O", 0.0823, 0.4945, 0.5535], ["Al", 0.8173, 0.5403, 0.1463], ["O", 0.3862, 0.0592, 0.0329], ["O", 0.3502, 0.4289, 0.5639], ["O", 0.8468, 0.8497, 0.243], ["O", 0.5211, 0.9007, 0.7152], ["Dy", 0.2088, 0.259, 0.2522], ["O", 0.5444, 0.5502, 0.5737], ["O", 0.911, 0.816, 0.7367], ["Dy", 0.6591, 0.6067, 0.4003], ["Dy", 0.2994, 0.2433, 0.7391], ["O", 0.9426, 0.6023, 0.0901], ["O", 0.6134, 0.0959, 0.3986], ["O", 0.014, 0.279, 0.3704], ["O", 0.4963, 0.2269, 0.7442], ["O", 0.8515, 0.4202, 0.242]]}, "run_times": ["r²SCAN and HSE06 on the channel's crystal in our DFT code (8 atoms): 8 s on 16 vCPUs (Intel Xeon).", "melt, quench and vibrations of the glass with PET-MAD, 6 runs (105 atoms): 849 to 992 s each on 4 vCPUs (Intel Xeon).", "r²SCAN relaxation of the glass in our DFT code, 6 runs (105 atoms): 105 to 225 s each on 16 vCPUs (AMD EPYC).", "levels of the glass in our DFT code, once with HSE06 and twice with dielectric-dependent PBE0, 6 runs (105 atoms): 198 to 584 s each on 16 vCPUs (AMD EPYC, Intel Xeon).", "melt and quench of the insulator on the channel with PET-MAD, 10 runs (280 atoms): 1,098 to 1,620 s each on 16 vCPUs (AMD EPYC).", "r²SCAN relaxation of the stack in our DFT code, 10 runs (376 atoms): 215 to 518 s each on 16 vCPUs (Intel Xeon)."]}